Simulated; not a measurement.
{"formula": "Mn2VAl", "space_group": "Fm-3m", "property": "Bader charges", "method": {"name": "r²SCAN, with Bader's analysis of the density", "program": "our DFT code", "known_error": "In our tests on over 100 crystals, our DFT code's and VASP's mean charges of an element differed by 0.01 e in the median, and by about 0.3 e at most, in perchlorates, where our DFT code's match a calculation with all the electrons."}, "notes": ["A Bader charge is not an oxidation state: in a salt it's usually smaller, and in an alloy it also counts how the atoms share the space.", "Our own script averages the atoms' charges, and gives any maximum of the density on a bond between two like atoms of a non-metal or metalloid to those atoms.", "Electrons between the atoms, as in an electride, count as an atom's unless the density has a maximum there.", "The remaining notes are on the crystal's structure and ground state.", "r²SCAN can give a metal moments that are too large, or that the real one lacks, and can choose the wrong order.", "r²SCAN's large moments on Mn made several metals' volumes over 5% too large in our tests."], "values": {"mean_charges_e": {"Mn": -0.48, "V": 0.55, "Al": 0.42}, "mean_basin_volumes_Å3": {"Mn": 15.5, "V": 12.3, "Al": 12.3}}, "structure": {"cell": {"a": 6.055}, "sites": [["Mn", "8c", 0.25, 0.25, 0.25], ["V", "4a", 0, 0, 0], ["Al", "4b", 0.5, 0.5, 0.5]], "relaxed_in": "r²SCAN", "starting_structure": "a calculated one from the Materials Project"}, "ground_state": {"method": "r²SCAN", "program": "our DFT code", "energy_above_hull_meV_per_atom": 0, "magnetic_order": "ferrimagnetic"}, "run_times": {"this_property": ["Our DFT code, r²SCAN single point with Bader charges (4 atoms, 16×16×16 k-mesh, spin-polarised): 15 s on 4 vCPUs (AMD EPYC)."]}}